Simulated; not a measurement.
{"formula": "Pd6Sn2P", "space_group": "P-62m", "property": "phonon-limited electrical resistivity", "method": {"name": "An attempt at harmonic phonons and their coupling to the electrons by linear response in r²SCAN, without spin–orbit coupling", "program": "dft", "known_error": "In our tests, several metals that have been made had an imaginary phonon in PBEsol, and of the 48 that didn't, three had one in r²SCAN."}, "values": {"resistivity_300K_microohm_cm": null}, "structure": {"cell": {"a": 6.979, "c": 3.43}, "sites": [["Pd", "3f", 0.2453, 0, 0], ["Pd", "3g", 0.6153, 0, 0.5], ["Sn", "2c", "1/3", "2/3", 0], ["P", "1b", 0, 0, 0.5]], "relaxed_in": "r²SCAN", "starting_structure": "a calculated one from the Alexandria database"}, "ground_state": {"method": "r²SCAN", "program": "dft", "energy_above_hull_meV_per_atom": 4, "magnetic_order": "none"}, "notes_on_the_results": {"notes": ["No value is given. In r²SCAN it has an imaginary harmonic phonon, of 1.5i meV at q = (0.5, 0, 0.5) in the reciprocal axes of the cell that is given, which is small enough to be an error of the meshes or the functional. In that phonon, Pd has 67% of the atoms' mean square displacement and P 29%. That displacement is 56% in the plane of a and b and 44% along c. Of the mean square motion between Pd and its nearest neighbours (P, Pd and Sn), 16% is along the bonds and the rest across them. The interpolated phonons have a larger imaginary one, of 2.2i meV, which may be a real instability or the interpolation's fault. There were 2 runs, in which the phonons' mesh, the k-points and the Fermi surface's mesh stood for supercells of the following widths. At 14, 28 and 83 Å, a calculated phonon was imaginary, at 2.2i meV. At 14, 41 and 83 Å, a calculated phonon was imaginary, at 1.5i meV. No larger mesh was tried, by our limits on a calculation's memory and time."]}, "run_times": {"this_property": ["r²SCAN single point, 2 runs (9 atoms): 12 s (112 k-points) and 23 s (686 k-points) on 4 vCPUs (Intel Xeon).", "r²SCAN relaxation (9 atoms, 297 k-points, 5 steps): 32 s on 4 vCPUs (Intel Xeon).", "r²SCAN DFPT electron–phonon coupling with its ground state, Boltzmann resistivity and Eliashberg equations, completed despite an imaginary phonon, 2 runs (9 atoms, 16-point q-mesh, 3,456-point fine k- and q-mesh): 7.3 min (128 k-points) and 9.0 min (432 k-points) on 60 vCPUs (Intel Xeon).", "Together these used 16 vCPU-hours."]}}